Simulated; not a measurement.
{"formula": "Li5VCl8", "space_group": "Cmmm", "property": "orbital make-up of the electronic states", "method": {"name": "r²SCAN+U (U = 1 eV on V), with Löwdin's projections of the states", "program": "our DFT code", "known_error": "In our tests on eleven compounds of Cr to Ni, VASP's U, which acts on other orbitals than our DFT code's, gave the d states 1 to 9 points more of the valence edge, in one made the lowest empty state another band's, and moved the d states' centre up by up to 0.4 eV and the anion's p down by up to 0.6 in the five where those were compared, while another choice of orbitals often changes a share by 10 to 60% of itself."}, "notes": ["Our DFT code projects the states on free atoms' orbitals, made orthogonal by Löwdin's method, and our own script averages over energy, so counts and shares are approximate.", "A shell's centre is the mean energy of the middle 80% of its filled states, over all its element's atoms, and its marks are the means around their 10% and 90% points. Its count includes its share of the bonds, so a formally empty shell has one too.", "Energies are from the valence-band top, and states are counted down to −17 eV. A shell may have gaps between its marks, so its centre is a mean and needn't be a level. Weight in a distant band can pull a mark far out, and the centre too.", "The U lowers the filled states of the shell that it acts on and raises the empty ones, so these figures depend on its size.", "The shares of the highest filled and the lowest empty state are means over any states that are degenerate with them. Those within 0.3 eV can differ, since a flatter band nearby can outweigh that state.", "The rest of the states lies in shells that aren't named, such as most elements' outer s, or in no orbital, as between the atoms. Most metals' empty p shells aren't projected on, so their neighbours' counts and shares take in part of that weight.", "The remaining notes are on the crystal's structure and ground state.", "In our tests on five chlorides and bromides, the gap in r²SCAN with a U was up to 1.5 eV too narrow.", "r²SCAN+U can choose the wrong magnetic order, or give one to a crystal that really has none."], "caution": "The crystal's structure or ground state is in some doubt; see the notes after the results.", "values": {"filled_shells": {"V 3d": {"electrons_per_atom": 3.4, "centre_eV": -1.64, "lower_mark_eV": -4.7, "upper_mark_eV": 0.0}, "Cl 3p": {"electrons_per_atom": 5.6, "centre_eV": -2.16, "lower_mark_eV": -3.6, "upper_mark_eV": -1.0}}, "shares_within_0.3_eV_of_the_valence_band_top_percent": {"V 3d": 71, "Cl 3p": 27, "the rest": 2}, "shares_within_0.3_eV_of_the_conduction_band_bottom_percent": {"V 3d": 86, "Cl 3p": 13, "the rest": 2}, "shares_of_the_highest_filled_state_percent": {"V 3d": 67, "Cl 3p": 32, "the rest": 1}, "shares_of_the_lowest_empty_state_percent": {"V 3d": 86, "Cl 3p": 12, "the rest": 2}}, "structure": {"cell": {"a": 7.199, "b": 10.332, "c": 7.21}, "sites": [["Li", "2a", 0, 0, 0], ["Li", "8m", 0.25, 0.25, 0.2363], ["V", "2d", 0, 0, 0.5], ["Cl", "4i", 0, 0.2438, 0], ["Cl", "4j", 0, 0.2357, 0.5], ["Cl", "8o", 0.2335, 0, 0.2668]], "relaxed_in": "r²SCAN+U (U = 1 eV on V)", "starting_structure": "a calculated one, made by putting other elements into a structure from the Materials Project or the Crystallography Open Database and relaxing it with the learned potential PET-OMat"}, "ground_state": {"method": "r²SCAN+U", "program": "our DFT code", "energy_above_hull_meV_per_atom": 0, "magnetic_order": "antiferromagnetic", "kind_of_order_is_decided_in_this_method": false}, "notes_on_the_results": {"notes": ["The remaining notes are on the crystal's structure and ground state.", "The magnetic order is undecided, since the lowest states are too close to rank with confidence.", "The gap depends on the order: in r²SCAN+U and on the same k-points, another state, with a net moment of 2.0 μB per formula unit, has a gap that is 0.14 eV narrower.", "The electrons with a U may settle in several states, and this is the lowest that a search found in this cell."]}, "run_times": {"this_property": ["Our DFT code, r²SCAN+U single point with density of states (28 atoms, 5×5×5 k-mesh, 10×10×10 k-mesh for the density of states, spin-polarised): 2.5 min on 16 vCPUs (Intel Xeon)."]}}